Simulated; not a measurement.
{"formula": "TiTa4Se8", "space_group": "P6_3/mmc", "property": "electric field gradients and quadrupole couplings", "method": {"name": "r²SCAN", "program": "dft", "known_error": "In our tests on 74 crystals, none a known magnet or with a U, 83 quadrupole couplings lay typically 10% from the measured ones, but small ones can be far off, and in four salts with nearly degenerate d orbitals Fe's Mössbauer splittings were mostly 1.6 to 3 times too large."}, "notes": ["The gradients are for atoms at rest. Vzz is the tensor's principal value of largest size. A coupling is the size of eQVzz/h, for the isotope's tabulated quadrupole moment Q (Stone, IAEA, INDC(NDS)-0833, 2021). A site's number counts its element's sites in the structure's order.", "Spin–orbit coupling is left out, which can move the gradients at and beside Ta. In our tests it moved some heavy elements' by next to nothing, and Bi's in Bi₂Se₃ by over half.", "The remaining notes are on the crystal's structure and ground state.", "Without a U, r²SCAN can turn an insulating sulfide or selenide with moments into a metal, as r²SCAN did GaV₄S₈ in our tests, though most such metals had no gap in HSE06 either.", "r²SCAN can give a metal moments that are too large, or that the real one lacks, and can choose the wrong order."], "caution": "The crystal's structure or ground state is in some doubt; see the notes after the results.", "values": {"sites": {"Ti": {"Vzz_1e21_V_per_m2": 4.65, "asymmetry": 0.59, "Vzz_axis": "at 78° to its shortest bond (to Se)", "isotope": "49Ti", "quadrupole_coupling_size_MHz": 27.8, "highest_NQR_line_MHz": 5.74}, "Ta1": {"Vzz_1e21_V_per_m2": -11.1, "asymmetry": 0.07, "isotope": "181Ta", "quadrupole_coupling_size_MHz": 852, "highest_NQR_line_MHz": 182}, "Ta2": {"Vzz_1e21_V_per_m2": -10.4, "asymmetry": 0.14, "isotope": "181Ta", "quadrupole_coupling_size_MHz": 794, "highest_NQR_line_MHz": 170}, "Se1": {"Vzz_1e21_V_per_m2": -4.49, "asymmetry": 0.1}, "Se2": {"Vzz_1e21_V_per_m2": 3.09, "asymmetry": 0.35}}}, "structure": {"cell": {"a": 6.927, "c": 13.1}, "sites": [["Ti", "2a", 0, 0, 0], ["Ta", "2b", 0, 0, 0.25], ["Ta", "6h", 0.4927, 0.9854, 0.25], ["Se", "4f", "1/3", "2/3", 0.1194], ["Se", "12k", 0.1683, 0.3366, 0.6238]], "relaxed_in": "r²SCAN", "starting_structure": "a guess, made by putting other elements into another crystal's structure, and relaxing or resizing it with learned potentials"}, "ground_state": {"method": "r²SCAN", "program": "dft", "energy_above_hull_meV_per_atom": 0, "magnetic_order": "ferromagnetic", "kind_of_order_is_decided_in_this_method": false}, "notes_on_the_results": {"notes": ["At Ta1, Ta2, Se1 and Se2, a coarser mesh of k-points may change the gradient by up to a quarter, or by 0.04 × 10²¹ V/m² where it is small.", "The gradients are those of the magnetic state, whose order, uneven filling of the orbitals or slight distortion can give a site a gradient or an asymmetry that the structure's symmetry forbids. Where it makes a site's atoms differ, the largest is given. Vzz runs from −10.4 to −9.8 at Ta2 and from +2.69 to +3.09 at Se2. An NQR line leaves out the hyperfine field of that order, which would split it.", "The remaining notes are on the crystal's structure and ground state.", "The magnetic order is undecided, since the lowest states are too close to rank with confidence.", "A distortion to a lower symmetry shifts atoms by up to 0.02 Å, which is averaged out in the structure that is given."]}, "run_times": {"this_property": ["r²SCAN single point with electric field gradients, 2 runs (26 atoms, spin-polarised): 1.8 min (108 k-points) and 2.6 min (216 k-points) on 16 vCPUs (Intel Xeon)."]}}